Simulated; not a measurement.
{"formula": "TiRu", "space_group": "Pm-3m", "property": "relaxed structure and ground state", "method": {"name": "r²SCAN+D4", "program": "dft", "in_general": "The crystal is relaxed with density functional theory in a plane-wave PAW code, using r²SCAN+D4, with spin. That is r²SCAN, a meta-GGA functional, with the D4 correction for dispersion forces. DFT starts from a learned potential's guess (PET-MAD or PET-OMat) where that lies near the starting structure, and from the starting structure too where the guess goes far. A few collinear magnetic orders are tried wherever a moment survives, and the relaxation keeps the starting symmetry unless such an order lowers it. All this is at 0 K, for perfectly ordered crystals, without zero-point energy, spin–orbit coupling or a Hubbard U. D4 adds an attraction between pairs of atoms, whose strength goes by their elements, their numbers of neighbours and their estimated charges, and a term for triples. For many elements the pairs' strength can change abruptly with the number of neighbours, which put steps of up to 40 meV per atom in the energies of their measured crystals as we scaled the cells. Such steps turned up with Be, Na, Mg, K, Ca, Cr, Mn, Fe, Co, Ni, Rb, Sr, Tc, Ru, Pd, In, Sn, Cs, Ba, Eu, Re, Os, Tl and Pb, though seldom with some of them. Smaller ones, of up to about 7 meV per atom, also turned up with some of the other elements, most often Mo and W."}, "notes": ["The dispersion term of r²SCAN+D4 can change abruptly with an atom's number of neighbours. As we scaled measured crystals' cells, this put steps of up to 19 meV per atom in the energies of some with Ru. We didn't check this crystal or its elements' references for such a step. One could make its cell and energy wrong."], "structure": {"cell": {"a": 3.061}, "sites": [["Ti", "1a", 0, 0, 0], ["Ru", "1b", 0.5, 0.5, 0.5]], "relaxed_in": "r²SCAN+D4", "starting_structure": "a measured one from the Crystallography Open Database", "before_relaxation": {"space_group": "Pm-3m", "cell": {"a": 3.07}, "sites": [["Ti", "1a", 0, 0, 0], ["Ru", "1b", 0.5, 0.5, 0.5]]}}, "values": {"volume_Å3_per_atom": 14.34, "density_g_per_cm3": 8.62, "formation_energy_eV_per_atom": -0.836, "band_gap_eV": 0.0, "magnetic_order": "none"}, "measured": ["Measured at an unlisted temperature: a = 3.070 Å (Russian Metallurgy, page 155, 1973; COD 1537946). The relaxed volume is 0.9% smaller."], "notes_on_the_results": {"notes": ["Relaxed TiRu: space group Pm-3m, 2 atoms in the primitive cell, 14.34 Å³ per atom, 8.62 g/cm³", "Neighbours: Ti has 8 Ru at 2.65 Å and 6 Ti at 3.06 Å. Ru has 8 Ti at 2.65 Å and 6 Ru at 3.06 Å.", "Formation energy: −0.836 eV per atom, from ω-Ti (space group P6/mmm; r²SCAN+D4 puts this form 18 meV per atom lower than hcp Ti) and hcp Ru (space group P6_3/mmc).", "Magnetism: no moments. No lower state came from starting with parallel spins.", "Band gap (r²SCAN+D4): none, so it is a metal. Its electrons could fill whole bands, but these overlap the next by at least 1.83 eV. The density of states at the Fermi level, averaged over about 0.1 eV, is 0.23 per eV per atom."]}, "run_times": {"this_calculation": ["r²SCAN+D4 single point, 4 runs (2 atoms): from 3 s (500 k-points, spin-polarised) to 4 s (2,048 k-points, light settings) on 4 vCPUs, summing to 13 s.", "r²SCAN+D4 relaxation, 2 runs (2 atoms): 4 s (3,456 k-points, 4 steps) and 5 s (6,750 k-points, 5 steps) on 4 vCPUs.", "r²SCAN+D4 single point with band energies (2 atoms, 1,458 k-points, bands at 248 k-points): 3 s on 4 vCPUs (Intel Xeon).", "Together these used 1.7 vCPU-minutes."]}}